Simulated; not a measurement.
{"formula": "C18H10Br2Cl4N2", "space_group": "P2_1/c", "property": "Bader charges", "method": {"name": "r²SCAN+rVV10, with Bader's analysis of the density", "program": "our DFT code", "known_error": "In our tests on over 100 crystals, our DFT code's and VASP's mean charges of an element differed by 0.01 e in the median, and by about 0.3 e at most, in perchlorates, where our DFT code's match a calculation with all the electrons."}, "notes": ["Sites are numbered by element in the order of the structure's list, and are given only where an element's atoms differ by 0.05 e or more.", "A Bader charge is not an oxidation state: in a salt it's usually smaller, and in an alloy it also counts how the atoms share the space.", "Our own script averages the atoms' charges, and gives any maximum of the density on a bond between two like atoms of a non-metal or metalloid to those atoms.", "The remaining notes are on the crystal's structure and ground state.", "In a crystal of molecules, the gap in r²SCAN+rVV10 was typically 35 to 45% narrower than by G₀W₀ in our tests."], "caution": "The crystal's structure or ground state is in some doubt; see the notes after the results.", "values": {"mean_charges_e": {"C": 0.11, "H": 0.15, "N": -1.25, "Br": -0.11, "Cl": -0.2}, "charges_of_unlike_sites_e": {"C1": 0.11, "C2": 0.01, "C3": -0.01, "C4": 0.54, "C5": 0.12, "C6": -0.13, "C7": 0.37, "C8": 0.01, "C9": -0.01, "H1": 0.07, "H2": 0.08, "H3": 0.07, "H4": 0.43, "H5": 0.08}, "mean_basin_volumes_Å3": {"C": 9.8, "H": 5.6, "N": 13.4, "Br": 37.3, "Cl": 29.1}}, "structure": {"cell": {"a": 4.294, "b": 9.185, "c": 23.306, "beta": 98.66}, "sites": [["C", "4e", -0.0169, 0.1468, 0.4875], ["C", "4e", 0.0588, 0.0551, 0.7281], ["C", "4e", 0.1023, 0.469, 0.171], ["C", "4e", 0.1902, 0.5504, 0.0518], ["C", "4e", 0.1742, 0.0982, 0.5376], ["C", "4e", 0.227, 0.5265, 0.2722], ["C", "4e", 0.3168, 0.5738, 0.1582], ["C", "4e", 0.4385, 0.6325, 0.2605], ["C", "4e", 0.4829, 0.6552, 0.2035], ["H", "4e", 0.0401, 0.5915, 0.8632], ["H", "4e", 0.112, 0.6348, 0.7624], ["H", "4e", 0.3484, 0.264, 0.8061], ["H", "4e", 0.4541, 0.7056, 0.0973], ["H", "4e", 0.43, 0.1962, 0.205], ["N", "4e", 0.3765, 0.6026, 0.1017], ["Br", "4e", 0.1549, 0.4956, 0.35], ["Cl", "4e", -0.0421, 0.1696, 0.9724], ["Cl", "4e", 0.4075, 0.221, 0.5799]], "relaxed_in": "r²SCAN+rVV10", "starting_structure": "a measured one from the Crystallography Open Database"}, "ground_state": {"method": "r²SCAN+rVV10", "program": "our DFT code", "energy_above_hull_meV_per_atom": 298, "magnetic_order": "none"}, "notes_on_the_results": {"notes": ["The remaining notes are on the crystal's structure and ground state.", "The crystal's relaxation moved far from the starting structure.", "Its volume ends 6% smaller and its cell's a ends 6% shorter than in the measured structure from which it began. The calculation leaves out thermal and zero-point expansion."]}, "run_times": {"this_property": ["Our DFT code, r²SCAN+rVV10 single point with Bader charges (72 atoms, 40 k-points): 79 s on 16 vCPUs (Intel Xeon)."]}}